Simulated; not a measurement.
{"formula": "W2Ni6Ru", "space_group": "C2/m", "property": "Mössbauer parameters", "of": {"nucleus": "99Ru"}, "method": {"name": "r²SCAN", "program": "dft", "known_error": "In our tests its isomer shifts missed 11 measured ones by 0.06 mm/s on average, of a range of 1.9."}, "notes": ["The parameters are for atoms at rest. Velocities are for the γ ray of 89.4 keV. The coupling is eQVzz, for the excited level's tabulated quadrupole moment Q of +231 mb (Stone, IAEA, INDC(NDS)-0833, 2021).", "The isomer shift is against Ru metal, from the density at the nucleus by a straight line that is fitted to the measured shifts of 11 sites. Four of those are complex ions, which we calculated in salts of our own choice. We haven't compared this nucleus's calculated couplings with measured ones.", "Spin–orbit coupling is left out, which can move the gradients at and beside W. In our tests it moved some heavy elements' by next to nothing, and Bi's in Bi₂Se₃ by over half."], "structure": {"cell": {"a": 10.818, "b": 3.628, "c": 5.777, "beta": 108.2}, "sites": [["W", "4i", 0.4385, 0, 0.6731], ["Ni", "4i", 0.1111, 0, 0.6653], ["Ni", "4i", 0.225, 0, 0.3378], ["Ni", "4i", 0.3298, 0, 0.0013], ["Ru", "2a", 0, 0, 0]], "relaxed_in": "r²SCAN", "starting_structure": "a calculated one from the Alexandria database"}, "values": {"sites": {"Ru": {"isomer_shift_mm_per_s": 0.12, "quadrupole_coupling_mm_per_s": -0.48, "Vzz_1e21_V_per_m2": -6.21, "asymmetry": 0.07, "Vzz_axis": "at 79° to its shortest bond (to W)"}}}, "ground_state": {"method": "r²SCAN", "program": "dft", "energy_above_hull_meV_per_atom": 80, "magnetic_order": "none"}, "notes_on_the_results": {"notes": ["By Löwdin's projections, Ru's d orbitals hold 7.42 electrons, and dxy + dx²−y² − (dxz + dyz)/2 − dz² is −0.09, with z along the axis of Vzz. These counts move charge from anions to cations, so they compare only between sites with like neighbours, and to about 0.03 electron. A positive imbalance makes Vzz more positive, but uneven p orbitals, which aren't counted, often outweigh it."]}, "run_times": {"this_property": ["r²SCAN single point with electric field gradients, 2 runs (9 atoms): 33 s (1,760 k-points) and 94 s (4,200 k-points) on 16 vCPUs (Intel Xeon).", "r²SCAN single point (9 atoms, 972 k-points): 29 s on 16 vCPUs (Intel Xeon).", "Together these used 42 vCPU-minutes."]}}